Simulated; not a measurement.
{"formula": "Ti4Ru3Pd", "space_group": "Pmmm", "property": "relaxed structure and formation energy", "method": {"name": "r²SCAN", "program": "dft", "known_error": "On alloys and other crystals with few anions or none in our tests, it missed measured formation enthalpies by 0.05 eV per atom and volumes by 1.5% on average. Its competing phases and elements may have used any of our builds. Put on one zero, their energies agreed within 0.13 meV per atom in nine of ten, but about one magnetic run in fifty ended in another state."}, "notes": ["A learned potential took the relaxation's first steps, and DFT finished it. No distortion of lower symmetry was looked for, except any that an order of spins or orbitals brings, so the crystal may be unstable against one.", "The hull is built from a list of measured and predicted phases of these elements, in the same method. Most of those were relaxed by a learned potential and then loosely by DFT, which in a few left the potential's cell as it was.", "In our tests the cohesive energies of 22 transition metals missed by 0.4 eV per atom on average, and a compound carries its elements' errors in proportion.", "The states at the Fermi level are averaged over about 0.1 eV.", "A label such as Ti1 counts that element's sites, in the structure's order.", "Our list of phases has no other structure of this formula, so none was compared."], "caution": "Some of these results are doubtful; see the notes after them.", "values": {"formation_energy_eV_per_atom": -0.714, "energy_above_hull_meV_per_atom": 54, "cohesive_energy_eV_per_atom": 5.93, "band_gap_eV": 0.0, "states_at_fermi_level_per_eV_per_atom": 0.77, "unenhanced_sommerfeld_coefficient_mJ_per_K2_per_mol_of_atoms": 1.82, "density_g_per_cm3": 8.49, "volume_Å3_per_atom": 14.69, "magnetic_order": "antiferromagnetic", "kind_of_order_is_decided_in_this_method": false, "net_moment_μB_per_formula_unit": 0.0, "dimensions_of_bonding": 3, "is_polar": false, "nearest_neighbours_Å": {"Ti–Ru": 2.61, "Ti–Pd": 2.68}, "neighbours": {"Ti1": "8 Ru (4 at 2.67 and 4 at 2.68 Å) and 6 Ti (4 at 3.04 and 2 at 3.09 Å)", "Ti2": "4 Ru at 2.66 Å, 4 Pd at 2.68 Å and 6 Ti (2 at 3.09 and 4 at 3.13 Å)", "Ti3": "6 Ru (2 at 2.61 and 4 at 2.68 Å), 2 Pd at 2.72 Å and 6 Ti (2 at 3.04, 2 at 3.09 and 2 at 3.13 Å)", "Ru1": "8 Ti (4 at 2.61 and 4 at 2.68 Å) and 6 Ru (4 at 3.08 and 2 at 3.09 Å)", "Ru2": "8 Ti (2 at 2.66, 2 at 2.67 and 4 at 2.68 Å), 2 Pd at 3.08 Å and 4 Ru (2 at 3.08 and 2 at 3.09 Å)", "Pd": "8 Ti (4 at 2.68 and 4 at 2.72 Å), 4 Ru at 3.08 Å and 2 Pd at 3.09 Å"}, "lowest_mixture_of_other_formulas": [{"formula": "TiRu", "space_group": "Pm-3m", "share_of_atoms": 0.75, "formation_energy_eV_per_atom": -0.839, "structure_is_from": "the Materials Project"}, {"formula": "Ti2Pd3", "space_group": "Cmcm", "share_of_atoms": 0.156, "formation_energy_eV_per_atom": -0.616, "structure_is_from": "the Materials Project"}, {"formula": "Ti2Pd", "space_group": "I4/mmm", "share_of_atoms": 0.094, "formation_energy_eV_per_atom": -0.453, "structure_is_from": "the Materials Project"}], "energy_above_that_mixture_meV_per_atom": 54}, "structure": {"cell": {"a": 3.092, "b": 4.372, "c": 8.695}, "sites": [["Ti", "1a", 0, 0, 0], ["Ti", "1c", 0, 0, 0.5], ["Ti", "2r", 0, 0.5, 0.2425], ["Ru", "1f", 0.5, 0.5, 0], ["Ru", "2s", 0.5, 0, 0.2503], ["Pd", "1h", 0.5, 0.5, 0.5]], "relaxed_in": "r²SCAN", "before_relaxation": {"source": "a calculated one from the Alexandria database", "space_group": "Pmmm", "cell": {"a": 3.101, "b": 4.397, "c": 8.751}, "sites": [["Ti", "1a", 0, 0, 0], ["Ti", "1c", 0, 0, 0.5], ["Ti", "2r", 0, 0.5, 0.2423], ["Ru", "1f", 0.5, 0.5, 0], ["Ru", "2s", 0.5, 0, 0.2502], ["Pd", "1h", 0.5, 0.5, 0.5]]}}, "notes_on_the_results": {"notes": ["The formation energy is relative to ω-Ti (lower in r²SCAN than its usual form), hcp Ru and fcc Pd (ferromagnetic in r²SCAN, unlike the real metal; the moments lower that metal by about 10 meV per Pd atom).", "The magnetic order is undecided, since the lowest states are too close to rank with confidence. DFT often gives a metal weak moments that the real one lacks, so this one's may not be real."]}, "run_times": {"relaxation_and_ground_state": ["The learned potential PET-MAD, first guess at the structure, which DFT may not use (8 atoms): 11 s on 4 vCPUs (AMD EPYC).", "r²SCAN single point, 7 runs (8 atoms): from 9 s (270 k-points, light settings) to 28 s (280 k-points, spin-polarised, light settings) on 4 vCPUs (AMD EPYC), summing to 2.3 min.", "r²SCAN single point, 9 runs (spin-polarised): from 11 s (16 atoms, 144 k-points, light settings) to 44 s (16 atoms, 352 k-points) on 16 vCPUs (AMD EPYC), summing to 2.5 min.", "r²SCAN relaxation, 3 runs (spin-polarised): from 17 s (8 atoms, 288 k-points, 6 steps) to 40 s (16 atoms, 352 k-points, 4 steps) on 16 vCPUs (AMD EPYC), summing to 79 s.", "r²SCAN single point with band energies (16 atoms, 352 k-points, bands at 190 k-points, spin-polarised): 62 s on 16 vCPUs (AMD EPYC).", "Together these used 88 vCPU-minutes."]}}